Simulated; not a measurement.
{"formula": "RuBiSb", "space_group": "P2_1/c", "property": "band gap under pressure", "method": {"name": "r²SCAN, from cells of slightly less and more volume with the shape and atoms relaxed, at 0 K", "program": "dft", "known_error": "In our tests of r²SCAN on nine mostly stiff crystals without moments, the gap's dE/d ln V was on average 1.0 eV from the measured one and its dE/dP 7 meV per GPa, though a soft crystal's error per GPa can be many times that."}, "notes": ["The remaining notes are on the crystal's structure and ground state.", "The ground state's two gaps alone don't show whether spin–orbit coupling has inverted the bands.", "Without spin–orbit coupling, the gap in r²SCAN of a compound of Pb, Bi or Po can be far wider than the real one, as it is in PbTe and Bi₂Te₃."], "caution": "Some of these results are doubtful; see the notes after them.", "values": {"gap_slope_with_pressure_meV_per_GPa": 0.9, "gap_slope_with_log_volume_eV": -0.1, "least_direct_gap_slope_with_log_volume_eV": -0.48, "hydrostatic_bulk_modulus_GPa": 111}, "structure": {"cell": {"a": 6.55, "b": 6.838, "c": 6.922, "beta": 118.2}, "sites": [["Ru", "4e", 0.2414, 0.0061, 0.4929], ["Bi", "4e", 0.3403, 0.6416, 0.6773], ["Sb", "4e", 0.1553, 0.145, 0.8075]], "relaxed_in": "r²SCAN", "starting_structure": "a calculated one from the Alexandria database"}, "ground_state": {"method": "r²SCAN", "program": "dft", "energy_above_hull_meV_per_atom": 42, "band_gap_eV": 0.06, "band_gap_with_spin_orbit_eV": 0.16, "magnetic_order": "none"}, "notes_on_the_results": {"notes": ["With 1% less and more volume (steps of 0.01 in ln V), and the shape and atoms relaxed, the pressure changes by +1.14 and −1.08 GPa, which is a bulk modulus of 111 GPa. Each 1% of volume changes a by 0.46%, b by 0.29% and c by 0.29%, and the angles too.", "The r²SCAN gap changes by 0 meV when squeezed and by −2 meV when stretched, so dE/d ln V is −0.10 eV and dE/dP is 0.9 meV per GPa. The two sides differ, so that slope is rough.", "The least direct gap changes by +5 meV when squeezed and by −5 meV when stretched, so its dE/d ln V is −0.48 eV and its dE/dP is 4.3 meV per GPa.", "A slope of under 1 eV in the volume is within the method's error, so even its sign is unsure.", "Spin–orbit coupling may invert the bands, and these values, which leave it out, could then be far off."]}, "run_times": {"this_property": ["r²SCAN relaxation in a fixed cell, 7 runs (12 atoms, 336 k-points): from 16 s (1 step) to 43 s (5 steps) on 16 vCPUs (AMD EPYC), summing to 3.6 min.", "r²SCAN single point with band energies, 3 runs (12 atoms, 180 k-points, bands at 261 k-points): 16 to 23 s each on 16 vCPUs (AMD EPYC), summing to 57 s.", "Together these used 72 vCPU-minutes."]}}